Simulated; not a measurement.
{"title": "an adsorbed NbCl₂ taking Cl from the terrace, and leaving as NbCl₃, on Nb(110) with 4 Cl on the cell's terrace", "sort": "a metal adatom's uptake of a ligand, and its desorption", "process": "chemical etching, by neutral molecules or atoms in a vacuum, with no ions, light or solvent", "equation": "*NbCl₂ + *Cl → NbCl₃(g)", "notation": "A star marks an atom or group that is bound to the metal, and (g) one molecule in the gas. The adatom is written with every ligand that touches it, whether or not that also touches the terrace.", "surface": "Nb(110), with one Nb adatom as *NbCl₂, and 4 further Cl on the terrace in each cell (3.3 per nm²). A learned potential relaxed 240 arrangements, and DFT 3 of the lowest that have just those ligands on the adatom, a further Cl near it and a whole terrace. The lowest that kept those ligands and the terrace in DFT began the search for paths. But the energies count from a form that r²SCAN+rVV10 puts about 0.09 eV lower. It came from a later check, which compared the minima that DFT had already met with any new ones that a learned potential proposed and DFT relaxed, with the further Cl at any distance. Another may be lower still.", "series": [{"series": "A metal's adatom takes a ligand from the terrace and desorbs (the element that it takes: Cl; the atoms of that element that it already has: 2; its other ligands, which are O atoms: 0; the atoms of that element on the cell's terrace: 4)", "what_changes": "the metal and its face", "here": "Nb on Nb(110)"}, {"series": "A metal's adatom takes a ligand from the terrace and desorbs (the metal and its face: Nb on Nb(110); the atoms of that element that it already has: 2; its other ligands, which are O atoms: 0; the atoms of that element on the cell's terrace: 4)", "what_changes": "the element that it takes", "here": "Cl"}, {"series": "A metal's adatom takes a ligand from the terrace and desorbs (the metal and its face: Nb on Nb(110); the element that it takes: Cl; its other ligands, which are O atoms: 0; the atoms of that element on the cell's terrace: 4)", "what_changes": "the atoms of that element that it already has", "here": 2}, {"series": "A metal's adatom takes a ligand from the terrace and desorbs (the metal and its face: Nb on Nb(110); the element that it takes: Cl; the atoms of that element that it already has: 2; the atoms of that element on the cell's terrace: 4)", "what_changes": "its other ligands, which are O atoms", "here": 0}, {"series": "A metal's adatom takes a ligand from the terrace and desorbs (the metal and its face: Nb on Nb(110); the element that it takes: Cl; the atoms of that element that it already has: 2; its other ligands, which are O atoms: 0)", "what_changes": "the atoms of that element on the cell's terrace", "here": 4}], "method": {"slab": "The slab was cut from the bulk crystal, with 4 atomic layers. The lowest 2 are held at the bulk's places. For this record DFT relaxed all but the 32 held atoms of the slab's 71 (Nb₆₅Cl₆), in a periodic cell of 11.41 by 11.41 Å at 109° (1.23 nm²) that is 22.5 Å high.", "dft": "Plane-wave PAW DFT, with a cutoff of 510 eV (around which the plane waves fade out), a 3×3 mesh of k-points centred on Γ, Gaussian smearing of 0.2 eV and a dipole correction. Each gas is one molecule in a box, at the same cutoff. Structures were converged on r²SCAN+rVV10's own forces, to 0.03 eV/Å unless a doubt says otherwise, by our optimiser, in which a learned potential only chooses the next point. Each energy is then a single point with a search for lower electronic states, magnetic ones included. The values in rev-vdW-DF2 and RPBE are such single points on r²SCAN+rVV10's structures, and not those methods' own minima or saddles. RPBE has no dispersion term, so can put a state that dispersion binds, as it does a large adsorbed molecule, far too high.", "search": "Paths were searched with the potential PET-MAD (PET-MAD-S 1.6, learned from r²SCAN without spin), with D3(BJ) added. From 2 choices of reacting atoms it relaxed 376 poses with the bonds half made, tried to climb from 2 of them to saddles, and drove the bonds from 40 other starts, and found 40 paths, repeats included. The choices were of these sorts: with Cl pulled along the terrace; with Cl pulled off the terrace. 3 of the lowest paths were then tried in DFT. Each saddle has a negative curvature in DFT, and was followed down on both sides. A lower path, or another reaction altogether, may exist. Beside those counts, a second search from 42 new starts, with another learned potential, offered DFT one further path. A further search with the first potential set a terrace's Cl down all around the group, and pulled it in from 8 places where it came to rest. That gave no path, or none that looked clearly better, for DFT to follow. The path from those searches leaves out a move of over 1 Å on the terrace. So a learned potential tried 240 hops, turns and uptakes, in search of a whole route, with any minima that the terrace's symmetry or an exchange of like atoms relates taken as one. DFT sized 1 route, by a few steps of relaxation at new minima, and across the proposed modes of new saddles. The record gives the best that DFT then followed, with each saddle converged and followed down on both sides. Not every saddle's vibrations were calculated, and at those without, only a few directions were tested for a second negative curvature.", "zero_point_terms": "They are harmonic, from the vibrations of 8 atoms at and around the reacting bonds, with all the others held.", "warnings": "The optimiser's points go through the program's interface for dynamics, which can warn of a trajectory's energy whenever the search jumps to an unrelated structure. A real change of electronic state at a given structure shows against its single point, and is then listed as a doubt."}, "known_errors": ["This sort of step hasn't been checked against measurements. In a related check of 14 measured bonds of H, O, Cl and I atoms to metals, r²SCAN+rVV10 overbound by a mean 12% (28% in the four with a halogen), where RPBE erred by 5%.", "In 25 such steps whose site and path were searched again, from other seeds and harder, the barrier moved by a mean 0.09 eV (16%). It fell by 0.1 to 0.2 eV in four, and rose by 0.1 to 0.5 eV in six. ", "Energies are electronic ones, extrapolated to no smearing, with no zero-point, thermal or entropy terms and no spin–orbit coupling. They hold for this slab and coverage, and the slab's size wasn't varied for this case.", "The adatom stands for one that a step edge, an ion or earlier etching has supplied, and the cost of making it isn't included. Real metals often etch through a thicker reacted layer, or as dimers and trimers, which weren't calculated."], "doubts": ["The leaving molecule has an open shell, for which semilocal DFT without spin–orbit coupling is less sure. That bears only on the energies to the gas."], "reacting_bonds": {"mechanism_searched": "The adatom binds one more Cl, which may also stay bound to the terrace. The path ends at the adsorbed NbCl₃, if that has a minimum, and the desorption is then given only as an energy.", "bonds_to_form": ["Nb65–Cl68"], "bonds_free_to_break_or_stay": ["Nb53–Cl68", "Nb57–Cl68", "Nb58–Cl68"]}, "outcome": "Two saddles were found on the path. The step's largest rise is from the surface before the step to the products apart. The barrier's saddle is that of the approach across the terrace, with the new bond's atoms still 4.3 Å apart. The new bond forms over another saddle than the barrier's, which r²SCAN+rVV10 puts at +0.58 eV from the surface before the step. At the path's end the new ligand is on 3 terrace atoms.", "values": [{"quantity": "barrier", "definition": "The energy of saddle 1 less that of the surface before the step. It's the path's largest rise from a minimum to a later saddle. Each method takes its own largest such value, among the sound states that it calculated, so in rev-vdW-DF2 and RPBE it's from the surface before the step to saddle 2.", "eV": {"r²SCAN+rVV10": 0.58, "rev-vdW-DF2": 0.49, "RPBE": 0.46}, "agreement": "The slab's 2 methods with dispersion span 0.09 eV, or 16% of r²SCAN+rVV10's value.", "zero_point_term_to_add_eV": {"r²SCAN+rVV10": -0.01}}, {"quantity": "reverse barrier", "definition": "The energy of saddle 2 less that of the path's end. It's the largest such rise on the way back from the path's end, from a minimum that has the new bond, and before any clearly lower one that lacks it.", "eV": {"r²SCAN+rVV10": 0.12, "rev-vdW-DF2": 0.12, "RPBE": 0.09}, "agreement": "The slab's 2 methods with dispersion span 0.00 eV, or 0% of r²SCAN+rVV10's value."}, {"quantity": "largest rise", "definition": "Each method's own largest rise from one state to a later one, between the reactants and the products, among the states that it calculated. In r²SCAN+rVV10 it's from the surface before the step to the products apart.", "eV": {"r²SCAN+rVV10": 5.78, "rev-vdW-DF2": 5.42, "RPBE": 3.44}, "agreement": "The slab's 2 methods with dispersion span 0.36 eV, or 6% of r²SCAN+rVV10's value.", "zero_point_term_to_add_eV": {"r²SCAN+rVV10": -0.04}}, {"quantity": "reaction energy", "definition": "The energy of the products apart less that of the surface before the step. It's negative where the step releases energy. The surface after is the lowest of 3 relaxed forms.", "eV": {"r²SCAN+rVV10": 5.78, "rev-vdW-DF2": 5.42, "RPBE": 3.44}, "agreement": "The slab's 2 methods with dispersion agree on the sign, and span 0.36 eV, or 6% of r²SCAN+rVV10's value. RPBE, without dispersion, has the same sign as r²SCAN+rVV10.", "zero_point_term_to_add_eV": {"r²SCAN+rVV10": -0.04}}, {"quantity": "reaction energy before anything leaves", "definition": "The energy of the path's end less that of the surface before the step. The path's end may not be the adsorbed product's lowest form.", "eV": {"r²SCAN+rVV10": 0.46, "rev-vdW-DF2": 0.37, "RPBE": 0.37}, "agreement": "The slab's 2 methods with dispersion agree on the sign, and span 0.09 eV, or 20% of r²SCAN+rVV10's value. RPBE, without dispersion, has the same sign as r²SCAN+rVV10.", "zero_point_term_to_add_eV": {"r²SCAN+rVV10": 0.0}}, {"quantity": "desorption energy of what leaves", "definition": "The energy of the products apart less that of the path's end. It includes the surface's relaxation afterwards, and no barrier to it was searched for. The path's end may not be the adsorbed product's lowest form.", "eV": {"r²SCAN+rVV10": 5.32, "rev-vdW-DF2": 5.05, "RPBE": 3.07}, "agreement": "The slab's 2 methods with dispersion agree on the sign, and span 0.27 eV, or 5% of r²SCAN+rVV10's value. RPBE, without dispersion, has the same sign as r²SCAN+rVV10.", "zero_point_term_to_add_eV": {"r²SCAN+rVV10": -0.04}}], "rate_constants": {"about": "log₁₀ of rates in s⁻¹ over one saddle at one site, by harmonic transition-state theory. Each takes its method's energies, and r²SCAN+rVV10's quantum vibrations of the atoms that the zero-point terms cover, with those under 50 cm⁻¹ raised to that. The spread is that of the methods with dispersion. It isn't the whole error, since tunnelling, other paths, anharmonic motion and the other atoms' entropy are left out. None is given where a barrier is too low for the theory, or from a molecule that the method binds by under 3kT. They haven't been checked against measurements, and aren't rates of growth or etching.", "tables": [{"of": "From the surface before the step over saddle 1. The products lie above this saddle, so the whole step can be far slower. In RPBE another of the path's rises is larger, so there the step can be slower than this.", "rates": [{"celsius": 25, "log10_per_second": {"r²SCAN+rVV10": 2.7, "rev-vdW-DF2": 4.6, "RPBE": 6.0}, "spread_in_decades": 1.9}, {"celsius": 250, "log10_per_second": {"r²SCAN+rVV10": 6.9, "rev-vdW-DF2": 8.0, "RPBE": 8.8}, "spread_in_decades": 1.1}, {"celsius": 600, "log10_per_second": {"r²SCAN+rVV10": 9.2, "rev-vdW-DF2": 9.8, "RPBE": 10.3}, "spread_in_decades": 0.6}]}]}, "notes": ["In the surface after the step the other adsorbed Cl atoms are in the lowest arrangement that was relaxed for this record, so the energies to the gas include their rearranging.", "A separate search found no form of the adsorbed product that lies more than 0.05 eV below the path's end in r²SCAN+rVV10."], "states": {"about": "All of these are r²SCAN+rVV10's, unless a key names another method. An atom's number is its place in the cell, and a bonded neighbour is any atom within about 1.3 times the sum of the covalent radii, which at a saddle can be a mere contact. Energies count from the surface before the step, with any arriving gas far away. An imaginary wavenumber is from DFT's curvature along a direction that the optimiser's model gave, so its size is a lower limit. Atoms' moments are Hirshfeld's. Where a molecule has no bound empty level, its LUMO is a state of its box. A d band's centre is taken from 10 eV below the Fermi level to 5 eV above. The dipole is the whole cell's, and is positive where its positive end is on top.", "in_order": [{"state": "the surface before the step", "is": "a minimum", "energy_eV": 0.0, "lengths_Å": {"Nb65–Cl68": 5.1, "Nb53–Cl68": 2.85, "Nb57–Cl68": 2.55, "Nb58–Cl68": 4.34}, "bonded_neighbours_Å": {"Nb53": "Cl66 2.62, Cl68 2.85, 11 Nb at 2.84 to 3.44", "Nb57": "Cl68 2.55, 10 Nb at 2.73 to 3.50", "Nb58": "Cl71 2.54, 10 Nb at 2.73 to 3.48", "Nb65": "Nb54 2.47, Nb49 2.69, Nb50 2.71, Nb53 3.32, Cl66 2.60, Cl67 2.66", "Cl68": "Nb56 2.54, Nb57 2.55, Nb53 2.85, Nb60 2.92"}, "bader_charges_e": {"Nb53": 0.3, "Nb57": 0.1, "Nb58": 0.12, "Nb65": 0.39, "Cl68": -0.72}, "work_function_eV": 3.96, "d_band_centres_from_the_fermi_level_eV": {"Nb53": 0.52, "Nb57": 0.52, "Nb58": 0.56, "Nb65": 0.5}, "dipole_e_Å": 0.51}, {"state": "the path's start", "is": "a minimum", "energy_eV": 0.0, "lengths_Å": {"Nb65–Cl68": 5.1, "Nb53–Cl68": 2.85, "Nb57–Cl68": 2.55, "Nb58–Cl68": 4.34}}, {"state": "saddle 1", "is": "a saddle", "energy_eV": 0.58, "lengths_Å": {"Nb65–Cl68": 4.28, "Nb53–Cl68": 2.58, "Nb57–Cl68": 2.48, "Nb58–Cl68": 3.44}, "angles_deg": {"Nb53–Cl68–Nb65": 51, "Nb57–Cl68–Nb65": 112, "Nb58–Cl68–Nb65": 71}, "imaginary_wavenumber_per_cm": 87, "bonded_neighbours_Å": {"Nb53": "Cl68 2.58, Cl66 2.61, 11 Nb at 2.87 to 3.45", "Nb57": "Cl68 2.48, 10 Nb at 2.79 to 3.36", "Nb58": "Cl71 2.54, 10 Nb at 2.75 to 3.45", "Nb65": "Nb54 2.50, Nb50 2.68, Nb49 2.69, Nb53 3.31, Cl66 2.62, Cl67 2.66", "Cl68": "Nb57 2.48, Nb53 2.58"}, "bader_charges_e": {"Nb53": 0.4, "Nb57": 0.24, "Nb58": 0.18, "Nb65": 0.39, "Cl68": -0.7}, "work_function_eV": 4.01, "dipole_e_Å": 0.48, "other_bonds_since_the_reactants": "Nb56–Cl68 and Nb60–Cl68 parted"}, {"state": "intermediate 1", "is": "a minimum", "energy_eV": 0.28, "lengths_Å": {"Nb65–Cl68": 3.97, "Nb53–Cl68": 2.6, "Nb57–Cl68": 2.55, "Nb58–Cl68": 2.6}, "bonded_neighbours_Å": {"Nb53": "Cl66 2.59, Cl68 2.60, 11 Nb at 2.89 to 3.45", "Nb57": "Cl68 2.55, 10 Nb at 2.79 to 3.35", "Nb58": "Cl71 2.56, Cl68 2.60, 10 Nb at 2.76 to 3.44", "Nb65": "Nb54 2.54, Nb49 2.66, Nb50 2.66, Nb53 3.35, Cl66 2.61, Cl67 2.68", "Cl68": "Nb57 2.55, Nb53 2.60, Nb58 2.60"}, "bader_charges_e": {"Nb53": 0.36, "Nb57": 0.22, "Nb58": 0.32, "Nb65": 0.38, "Cl68": -0.72}, "work_function_eV": 3.93, "dipole_e_Å": 0.53, "other_bonds_since_the_reactants": "Nb56–Cl68 and Nb60–Cl68 parted"}, {"state": "saddle 2", "is": "a saddle", "energy_eV": 0.58, "lengths_Å": {"Nb65–Cl68": 3.15, "Nb53–Cl68": 2.56, "Nb57–Cl68": 3.12, "Nb58–Cl68": 2.55}, "angles_deg": {"Nb53–Cl68–Nb65": 71, "Nb57–Cl68–Nb65": 130, "Nb58–Cl68–Nb65": 111}, "imaginary_wavenumber_per_cm": 106, "bonded_neighbours_Å": {"Nb53": "Cl68 2.56, Cl66 2.63, 11 Nb at 2.84 to 3.39", "Nb57": "Cl70 2.64, 10 Nb at 2.82 to 3.32", "Nb58": "Cl68 2.55, Cl71 2.58, 10 Nb at 2.72 to 3.39", "Nb65": "Nb54 2.59, Nb49 2.61, Nb50 2.64, Nb53 3.37, Cl66 2.65, Cl67 2.75", "Cl68": "Nb58 2.55, Nb53 2.56, Nb54 3.04"}, "bader_charges_e": {"Nb53": 0.32, "Nb57": 0.2, "Nb58": 0.28, "Nb65": 0.4, "Cl68": -0.72}, "work_function_eV": 3.92, "dipole_e_Å": 0.54, "other_bonds_since_the_reactants": "Nb54–Cl68 and Nb57–Cl70 formed, and Nb56–Cl68, Nb60–Cl68 and Nb64–Cl70 parted"}, {"state": "the path's end", "is": "a minimum", "energy_eV": 0.46, "lengths_Å": {"Nb65–Cl68": 2.67, "Nb53–Cl68": 2.66, "Nb57–Cl68": 3.72, "Nb58–Cl68": 2.66}, "bonded_neighbours_Å": {"Nb53": "Cl66 2.64, Cl68 2.66, 11 Nb at 2.83 to 3.43", "Nb57": "Cl70 2.68, 10 Nb at 2.80 to 3.31", "Nb58": "Cl71 2.57, Cl68 2.66, 10 Nb at 2.75 to 3.46", "Nb65": "Nb54 2.60, Nb49 2.61, Nb50 2.65, Nb53 3.41, Cl68 2.67, Cl66 2.69, Cl67 2.76", "Cl68": "Nb53 2.66, Nb58 2.66, Nb65 2.67, Nb54 2.69"}, "bader_charges_e": {"Nb53": 0.29, "Nb57": 0.13, "Nb58": 0.26, "Nb65": 0.49, "Cl68": -0.74}, "work_function_eV": 3.94, "dipole_e_Å": 0.53, "other_bonds_since_the_reactants": "Nb54–Cl68 and Nb57–Cl70 formed, and Nb56–Cl68, Nb60–Cl68 and Nb64–Cl70 parted"}, {"state": "the surface after the step", "is": "a minimum", "bonded_neighbours_Å": {"Nb53": "Cl70 2.54, 10 Nb at 2.74 to 3.47", "Nb57": "10 Nb at 2.77 to 3.30", "Nb58": "Cl70 2.54, 10 Nb at 2.76 to 3.47"}, "bader_charges_e": {"Nb53": 0.14, "Nb57": -0.04, "Nb58": 0.13}, "work_function_eV": 4.45, "dipole_e_Å": 0.18}, {"state": "the leaving gas", "is": "a molecule of NbCl₃", "lengths_Å": {"Nb65–Cl68": 2.27}, "bonded_neighbours_Å": {"Nb65": "Cl68 2.27, Cl66 2.29, Cl67 2.29", "Cl68": "Nb65 2.27"}, "bader_charges_e": {"Nb65": 1.71, "Cl68": -0.56}, "moments_muB": {"molecule": 2.0, "Nb65": 1.85}, "homo_lumo_gap_eV": {"r²SCAN+rVV10": 0.95}}]}, "structures": {"about": "Positions in Å of the reacting groups and the atoms that hold them, with the vacuum along +z. The minima and saddles are r²SCAN+rVV10's. The slab is periodic in its plane, so two bonded atoms may be printed a cell apart.", "the path's start": "Nb49 3.74 5.50 12.83; Nb50 2.72 8.10 12.89; Nb51 1.85 10.85 12.98; Nb52 4.74 2.70 12.99; Nb53 6.74 5.41 13.02; Nb54 5.73 8.10 12.71; Nb55 4.75 10.78 13.12; Nb56 7.57 2.58 12.92; Nb57 9.58 5.44 12.93; Nb58 8.57 7.98 12.95; Nb60 10.48 2.63 13.13; Nb65 4.56 7.25 14.70; Cl66 5.08 4.71 14.92; Cl67 3.29 9.57 14.98; Cl68 8.52 4.04 14.77", "saddle 1": "Nb49 3.72 5.49 12.82; Nb50 2.72 8.12 12.90; Nb51 1.83 10.87 12.97; Nb52 4.73 2.72 12.98; Nb53 6.71 5.42 13.07; Nb54 5.72 8.09 12.72; Nb55 4.74 10.77 13.10; Nb56 7.65 2.64 12.87; Nb57 9.60 5.37 13.01; Nb58 8.58 8.00 12.97; Nb60 10.50 2.64 13.04; Nb65 4.48 7.24 14.71; Cl66 5.00 4.68 14.91; Cl67 3.27 9.60 14.98; Cl68 8.28 5.32 15.12", "saddle 2": "Nb49 3.72 5.43 12.83; Nb50 2.80 8.08 12.90; Nb51 1.84 10.84 12.97; Nb52 4.74 2.67 12.98; Nb53 6.68 5.34 13.00; Nb54 5.75 8.10 12.81; Nb55 4.76 10.75 13.10; Nb56 7.64 2.67 12.84; Nb57 9.52 5.37 13.02; Nb58 8.63 8.05 13.00; Nb60 10.45 2.66 13.08; Nb65 4.38 7.07 14.75; Cl66 5.08 4.52 14.91; Cl67 3.30 9.58 14.97; Cl68 7.51 6.81 14.93", "the path's end": "Nb49 3.71 5.43 12.83; Nb50 2.77 8.09 12.89; Nb51 1.83 10.85 12.97; Nb52 4.74 2.67 12.98; Nb53 6.73 5.37 13.03; Nb54 5.69 8.12 12.81; Nb55 4.75 10.75 13.11; Nb56 7.64 2.65 12.84; Nb57 9.56 5.34 12.97; Nb58 8.60 7.97 12.99; Nb60 10.45 2.63 13.08; Nb65 4.34 7.07 14.77; Cl66 5.08 4.49 14.90; Cl67 3.25 9.60 14.96; Cl68 7.00 7.17 14.96"}, "run_times": ["search for an adatom's site with the learned potential PET-MAD and D3(BJ), 2 runs (71 atoms): 529 to 574 s each on 16 vCPUs (AMD EPYC).", "r²SCAN+rVV10 relaxation, with the learned potential PET-MAD choosing the steps, 13 runs (67 to 71 atoms): 154 to 314 s each on 16 vCPUs (AMD EPYC, AMD EPYC 9755, Intel Xeon, Intel Xeon 6975P-C).", "r²SCAN+rVV10 single point, with a search for lower electronic states, 19 runs (67 to 71 atoms): 833 to 2,171 s each on 16 vCPUs (AMD EPYC, AMD EPYC 9755, Intel Xeon, Intel Xeon 6975P-C).", "r²SCAN+rVV10 relaxations of a molecule in the DFT code, from several shapes and spins (4 atoms): 752 s on 8 vCPUs (AMD EPYC).", "starts for a second search with the learned potential PET-MAD and D3(BJ), 2 runs (71 atoms): 148 to 302 s each on 8 vCPUs (AMD EPYC, Intel Xeon).", "searches for saddles and their ends with a learned potential, and not DFT, 7 runs (71 atoms): 11 to 103 s each on one shared H100.", "single points on a second search's paths with the learned potential PET-MAD and D3(BJ), 2 runs (71 atoms): 40 s each on 4 vCPUs (AMD EPYC, Intel Xeon).", "search for the step's paths with the learned potential PET-MAD and D3(BJ), 2 runs (71 atoms): 530 to 611 s each on 16 vCPUs (AMD EPYC).", "r²SCAN+rVV10 search for saddles and their ends in the DFT code, with the learned potential PET-MAD choosing the steps, 2 runs (71 atoms): 1,800 to 2,861 s each on 16 vCPUs (AMD EPYC, AMD EPYC 9755).", "relaxations with the learned potential PET-MAD and D3(BJ) (67 atoms): 356 s on 8 vCPUs (AMD EPYC).", "r²SCAN+rVV10 relaxation of a molecule in the DFT code, with the learned potential PET-MAD choosing the steps, 2 runs (4 atoms): 153 to 333 s each on 8 vCPUs (Intel Xeon).", "r²SCAN+rVV10 single point of a molecule in the DFT code, with a search for lower electronic states, 2 runs (4 atoms): 66 to 80 s each on 8 vCPUs (AMD EPYC, Intel Xeon).", "rev-vdW-DF2 single point of a molecule in the DFT code, with a search for lower electronic states (4 atoms): 58 s on 8 vCPUs (AMD EPYC).", "RPBE single point of a molecule in the DFT code, with a search for lower electronic states (4 atoms): 32 s on 8 vCPUs (AMD EPYC).", "rev-vdW-DF2 single point, with a search for lower electronic states, 3 runs (71 atoms): 399 to 740 s each on 16 vCPUs (AMD EPYC, AMD EPYC 9755).", "RPBE single point, with a search for lower electronic states, 3 runs (71 atoms): 342 to 544 s each on 16 vCPUs (AMD EPYC 9755, Intel Xeon).", "rev-vdW-DF2 single points on 3 structures in the DFT code, with a search for lower electronic states (71 atoms): 762 s on 16 vCPUs (AMD EPYC).", "RPBE single points on 3 structures in the DFT code, with a search for lower electronic states (71 atoms): 887 s on 16 vCPUs (Intel Xeon).", "r²SCAN+rVV10 force constants by finite differences in the DFT code, 8 runs (67 to 71 atoms): 600 to 3,608 s each on 16 vCPUs (AMD EPYC, AMD EPYC 9755).", "r²SCAN+rVV10 force constants by finite differences in the DFT code (4 atoms): 448 s on 8 vCPUs (Intel Xeon).", "search for paths from an adatom's other sides with the learned potential PET-MAD and D3(BJ) (71 atoms): 967 s on 16 vCPUs (AMD EPYC).", "relaxations with a learned potential, and not DFT (71 atoms): 1 s on one shared H100.", "r²SCAN+rVV10 rough relaxation of a proposed saddle across its mode in the DFT code, with the learned potential PET-MAD choosing the steps, 2 runs (71 atoms): 165 to 182 s each on 16 vCPUs (AMD EPYC 9755).", "r²SCAN+rVV10 rough relaxation of a proposed minimum in the DFT code, with the learned potential PET-MAD choosing the steps, 2 runs (71 atoms): 168 to 209 s each on 16 vCPUs (AMD EPYC 9755).", "rev-vdW-DF2 single points on 4 structures in the DFT code, with a search for lower electronic states (71 atoms): 2,449 s on 16 vCPUs (AMD EPYC 9755).", "RPBE single points on 4 structures in the DFT code, with a search for lower electronic states (71 atoms): 1,529 s on 16 vCPUs (Intel Xeon 6975P-C)."]}